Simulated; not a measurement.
{"formula": "Ba7B4S13", "space_group": "C2/c", "property": "relaxed structure and formation energy", "method": {"name": "r²SCAN+rVV10", "program": "dft", "known_error": "On compounds with a large volume per atom in our tests, it missed measured formation enthalpies by 0.06 eV per atom and volumes by 1.7% on average. Its competing phases and elements may have used any of our builds. Put on one zero, their energies agreed within 0.13 meV per atom in nine of ten, but about one magnetic run in fifty ended in another state."}, "notes": ["A learned potential took the relaxation's first steps, and DFT finished it. No distortion of lower symmetry was looked for, except any that an order of spins or orbitals brings, so the crystal may be unstable against one.", "The hull is built from a list of measured and predicted phases of these elements, in the same method. Most of those were relaxed by a learned potential and then loosely by DFT, which in a few left the potential's cell as it was.", "A label such as Ba1 counts that element's sites, in the structure's order.", "The formation energy is relative to bcc Ba, α-rhombohedral B and orthorhombic S₈.", "Our list of phases has no other structure of this formula, so none was compared.", "The gap in r²SCAN+rVV10 is typically 20 to 30% too narrow, by our tests."], "values": {"formation_energy_eV_per_atom": -1.761, "energy_above_hull_meV_per_atom": 0, "cohesive_energy_eV_per_atom": 5.13, "band_gap_eV": 2.72, "gap_is_direct": false, "least_direct_gap_eV": 2.74, "density_g_per_cm3": 3.84, "volume_Å3_per_atom": 25.64, "magnetic_order": "none", "dimensions_of_bonding": 3, "is_polar": false, "nearest_neighbours_Å": {"B–S": 1.81, "Ba–S": 3.05}, "neighbours": {"Ba1, Ba4 and Ba5": "8 S at 3.11 to 3.39 Å", "Ba2": "8 S at 3.24 to 3.34 Å", "Ba3": "9 S at 3.05 to 3.43 Å", "B1 and B2": "3 S at 1.81 to 1.86 Å", "S1": "5 Ba (1 at 3.05, 2 at 3.12 and 2 at 3.13 Å)", "S2, S4, S6 and S7": "1 B at 1.81 to 1.82 Å and 4 Ba at 3.11 to 3.43 Å", "S3 and S5": "1 B at 1.85 to 1.86 Å and 5 Ba at 3.17 to 3.37 Å"}, "shortest_distances_of_other_pairs_Å": {"Ba–B": 3.42}, "lowest_mixture_of_other_formulas": [{"formula": "Ba3B2S6", "space_group": "C2/c", "share_of_atoms": 0.917, "formation_energy_eV_per_atom": -1.674, "structure_is_by_analogy": true}, {"formula": "BaS", "space_group": "Fm-3m", "share_of_atoms": 0.083, "formation_energy_eV_per_atom": -2.448, "structure_is_from": "the Materials Project"}], "energy_above_that_mixture_meV_per_atom": -22}, "measured": ["Measured at an unlisted temperature: a = 10.175 Å, b = 23.970 Å, c = 10.169 Å and β = 90.10° (Kim and Martin, Inorganic Chemistry, 2004; COD 4310948). The relaxed volume is 0.8% smaller. In the measured cell, the relaxed fractional coordinates put every atom within 0.02 Å of its measured place.", "Measured: volume 25.84 Å³/atom (diffraction)."], "structure": {"cell": {"a": 10.143, "b": 23.911, "c": 10.147, "beta": 90.16}, "sites": [["Ba", "4e", 0, 0.0021, 0.25], ["Ba", "4e", 0, 0.5095, 0.25], ["Ba", "4e", 0, 0.832, 0.25], ["Ba", "8f", 0.1058, 0.3278, 0.0304], ["Ba", "8f", 0.2201, 0.1749, 0.356], ["B", "8f", 0.0992, 0.1167, 0.0676], ["B", "8f", 0.1801, 0.3881, 0.3498], ["S", "4e", 0, 0.7044, 0.25], ["S", "8f", 0.0448, 0.0818, 0.4986], ["S", "8f", 0.0979, 0.1941, 0.0614], ["S", "8f", 0.101, 0.4245, 0.4854], ["S", "8f", 0.1874, 0.3104, 0.347], ["S", "8f", 0.2345, 0.08, 0.1472], ["S", "8f", 0.2426, 0.4234, 0.2053]], "relaxed_in": "r²SCAN+rVV10", "before_relaxation": {"source": "a measured one from the Crystallography Open Database", "space_group": "C2/c", "cell": {"a": 10.175, "b": 23.97, "c": 10.169, "beta": 90.1}, "sites": [["Ba", "4e", 0, 0.0019, 0.25], ["Ba", "4e", 0, 0.5099, 0.25], ["Ba", "4e", 0, 0.8315, 0.25], ["Ba", "8f", 0.1057, 0.3278, 0.0302], ["Ba", "8f", 0.2204, 0.175, 0.3559], ["B", "8f", 0.0987, 0.1167, 0.0677], ["B", "8f", 0.1794, 0.3887, 0.3508], ["S", "4e", 0, 0.7039, 0.25], ["S", "8f", 0.0445, 0.082, 0.4985], ["S", "8f", 0.0982, 0.1942, 0.0611], ["S", "8f", 0.1007, 0.4244, 0.4846], ["S", "8f", 0.1874, 0.3104, 0.3473], ["S", "8f", 0.2337, 0.0803, 0.1476], ["S", "8f", 0.2425, 0.4233, 0.2051]]}}, "notes_on_the_results": {"notes": ["Through its 8 to 9 S, each Ba shares faces with 0 to 5 Ba, edges with 4 to 10 Ba and 2 to 4 B, and corners with 4 to 8 Ba and 0 to 4 B. Through its 3 S, each B shares edges with 5 Ba, and corners with 3 Ba.", "The relaxed crystal is itself among the listed phases, one from the Materials Project, and the Materials Project or the COD lists a sample in its space group.", "No moments survive from a start with parallel spins.", "The band gap is indirect, from a point near k = (0.2, 0, −0.07) to the zone-boundary point k = (0, 1, 0). At their nearest, the two edges' k-points lie 0.29 Å⁻¹ apart. The least direct gap lies at Γ. Here k is in the reciprocal axes of the conventional cell."]}, "run_times": {"relaxation_and_ground_state": ["The learned potential PET-MAD, first guess at the structure, which DFT may not use (48 atoms): 18 s on 4 vCPUs (AMD EPYC).", "r²SCAN+rVV10 single point, 2 runs (48 atoms): 20 s (12 k-points, spin-polarised) and 24 s (36 k-points) on 16 vCPUs (AMD EPYC).", "r²SCAN+rVV10 relaxation (48 atoms, 12 k-points, 6 steps): 27 s on 16 vCPUs (AMD EPYC).", "r²SCAN+rVV10 single point with band energies, 3 runs (48 atoms, 12 k-points): from 17 s (bands at 12 k-points) to 38 s (bands at 35 k-points) on 16 vCPUs (AMD EPYC), summing to 81 s.", "Together these used 42 vCPU-minutes."]}}